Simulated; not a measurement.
{"fragment": "Al(N(CH3)2)(acac)", "formula": "AlC7H13NO2", "abbreviations": {"acac": "acetylacetonate, C5H7O2"}, "face": "θ-CuAl₂(001)", "about": "Part of a network of reactions for the thermal atomic layer deposition of CuAl2 on itself. The slab was cut from the crystal at rev-vdW-DF2's lattice (a = 6.044, c = 4.870 Å), and is 7.1 Å thick, with its lowest 55% of atoms held and Al outermost. In rev-vdW-DF2 it had the lowest surface energy of 29 endings of 9 low-index faces that aren't polar, each in its smallest cell, at chemical potentials midway between those of the film's equilibria with its two neighbouring solids. In rev-vdW-DF2's tests of this slab with Cl, CO and an adatom, a finer k-mesh than the energies' moved an energy of adsorption by up to 0.07 eV (5.8%), a wider cell (where the site was the same) by 0.02 eV (1.8%), and more held layers by 0.10 eV (8.0%), where the percentages are of those energies' mean size. The film is taken to be this form of the crystal, though it may grow in another, or be amorphous.", "method": "Plane-wave PAW DFT. rev-vdW-DF2 made the structures and vibrations, from starts that learned potentials proposed, and r²SCAN+rVV10, optB88-vdW and RPBE are single points on those structures. optB88-vdW is close kin to rev-vdW-DF2, so their agreement shows little, and RPBE has no dispersion, so it binds large fragments too weakly. A star marks what is adsorbed. Each fragment is alone in its cell on a clean face, where a film that grows is crowded and rough. Energies are electronic, with no zero-point energy unless they say so. The slab is Al80Cu30, with its lowest 60 atoms held, in a cell of 1.83 nm² by 25 Å, with a dipole correction. Its k-mesh is 2×2 shifted for structures and 3×3 for energies, which are extrapolated from a Gaussian smearing of 0.2 eV. Each energy had a search for lower electronic states. rev-vdW-DF2's also tested for a magnet, and the other methods have spin only where it found one. Free molecules and solids were relaxed in rev-vdW-DF2 too, in cells and meshes of their own, and each method has one cutoff for them and the slab. Atoms count as bonded within 1.22 times the sum of their covalent radii plus 0.1 Å, and hollows of different stacking aren't told apart. Wavenumbers are with the slab held still, so by the reduced mass the stretch of a bond to one of its atoms is too low, by up to about half where that atom is much the lighter.", "search": "The learned potential PET-MAD relaxed 112 starts, which were made by docking it at random sites. It then tried 96 changes to the lowest. Another learned potential relaxed 144 more starts. DFT relaxed 4 of the proposed structures.", "known_errors": ["Against 9 binding energies of H, O and small molecules on Ru, Rh and Ir, derived from measurements, the mean absolute error was 0.33 eV (29% of the mean size) in rev-vdW-DF2, 0.49 (43%) in r²SCAN+rVV10, 0.33 (29%) in optB88-vdW and 0.29 (25%) in RPBE. In rev-vdW-DF2, all of them were too strong. RPBE's error is mostly that of NH₃ and two alkanes, which it binds too weakly or not at all. In rev-vdW-DF2, 7 differences between them of over 0.2 eV (0.61 on average) were 25% off, and 100% had the right sign. So rev-vdW-DF2 missed our pass mark (0.2 eV and 25%, with differences under 50% off and 85% right in sign). Trends between faces are barely tested. No measured case had a halogen, a precursor or a large ligand, or was on Mo or a compound.", "In all 26 whole reactions that were checked against tabulated enthalpies (of metal halides, carbonyls and RuO₄), all four methods put the way from the gaseous precursor to the film too far uphill, by a mean 1.6 to 1.9 eV a molecule (47% to 57% of the mean size). Their spread doesn't show this error, and how it's shared among the steps is unknown.", "A random 75 early fragments were searched again, about three times as hard and from another seed. In rev-vdW-DF2 that found a state over 0.1 eV lower (3% of a mean formation energy) in 6 of them, by at most 0.8 eV. The larger ones among them had had about 50 to 65 starts on PET-MAD, where later ones have 112."], "first_starts_that_became_something_else_on_PET-MAD": {"Al(cyclo[C(CH3)(O)C(CH3)(O)CH])(N(CH3)2)*": 3, "AlO(CH3CCHC(CH3)O)(N(CH3)2)*": 1}, "formation_energy_eV": {"reaction": "Al(solid) + 7 CH4(g) + 2 H2O(g) + NH3(g) → Al(N(CH3)2)(acac)* + 11 H2(g)", "rev-vdW-DF2": 3.17, "r²SCAN+rVV10": 3.94, "optB88-vdW": 2.62, "RPBE": 6.24, "range": "3.62 eV, 91% of their mean size (1.32 eV without RPBE)", "signs": "agree"}, "in_rev-vdW-DF2": {"bonded": "Al to 3 Al; C to 1 Al; O to 1 Al; N to 1 Al", "bonds_to_the_slab_Å": {"Al1–Al(s)": [2.56, 2.89, 3.0], "C10–Al(s)": [2.14], "O15–Al(s)": [1.88], "N20–Al(s)": [2.05]}, "own_bonds_Å": {"C2–C6": 1.5, "Al1–O7": 1.75, "C6–O7": 1.36, "C6–C8": 1.37, "C8–C10": 1.5, "C10–C11": 1.52, "Al1–O15": 1.82, "C10–O15": 1.52, "Al1–N20": 1.94, "C16–N20": 1.48, "N20–C21": 1.49}, "bader_charge_e": "not given, as its basins were doubtful", "work_function_eV": {"clean": 4.06, "with_it": 3.73}, "largest_move_of_a_slab_atom_Å": 0.62, "poses_and_their_eV_above_it_on_the_structures_mesh": [["Al to 3 Al; C to 1 Al; O to 1 Al; N to 1 Al", 0.0], ["Al to 3 Al; C to 1 Al; O to 1 Al; N to 1 Al", 0.17], ["Al to 4 Al and 1 Cu; C to 1 Al (×2); O to 1 Al; N to 1 Al", 0.2], ["Al to 3 Al and 1 Cu; C to 1 Al; O to 1 Al (×2); N to 1 Al", 0.23]], "structure_Å": "Al1 0.00 0.00 2.10; C2 -1.30 -3.16 4.01; H3 -1.50 -2.84 5.05; H4 -0.99 -4.22 4.01; H5 -2.24 -3.06 3.45; C6 -0.25 -2.28 3.41; O7 -0.58 -0.96 3.45; C8 0.89 -2.77 2.84; H9 1.04 -3.85 2.94; C10 2.06 -2.05 2.25; C11 3.22 -1.96 3.23; H12 2.93 -1.41 4.14; H13 4.09 -1.45 2.77; H14 3.54 -2.97 3.52; O15 1.70 -0.61 1.89; C16 1.27 2.43 3.05; H17 1.29 2.07 4.09; H18 2.18 2.09 2.54; H19 1.27 3.54 3.05; N20 0.07 1.92 2.35; C21 -1.15 2.40 3.05; H22 -1.15 2.08 4.11; H23 -1.21 3.50 3.02; H24 -2.06 1.99 2.57; Al(s) -1.09 -0.48 -0.16; Al(s) 2.22 -0.28 0.11; Al(s) -0.04 2.29 0.34; Al(s) 2.50 -3.10 0.44"}, "run_times": ["a search for a fragment's poses with the learned potential PET-MAD (134 atoms): 1,342 s on 16 vCPUs (Intel Xeon).", "relaxations with a learned potential, and not DFT (134 atoms): 16 s on one shared H100.", "rev-vdW-DF2 relaxation of a slab, 5 runs (110 to 134 atoms): 31 to 484 s each on 16 vCPUs (AMD EPYC, Intel Xeon).", "rev-vdW-DF2 single point on a slab, with a search for lower electronic states, 3 runs (110 to 134 atoms): 31 to 242 s each on 16 vCPUs (AMD EPYC).", "r²SCAN+rVV10 single point on a slab, with a search for lower electronic states, 2 runs (110 to 134 atoms): 165 to 261 s each on 16 vCPUs (AMD EPYC).", "optB88-vdW single point on a slab, with a search for lower electronic states, 2 runs (110 to 134 atoms): 66 to 193 s each on 16 vCPUs (AMD EPYC, Intel Xeon).", "RPBE single point on a slab, with a search for lower electronic states, 2 runs (110 to 134 atoms): 41 to 96 s each on 16 vCPUs (AMD EPYC, Intel Xeon).", "rev-vdW-DF2 force constants of an adsorbate by finite differences in the DFT code, 4 runs (134 atoms): 719 to 930 s each on 16 vCPUs (AMD EPYC)."]}